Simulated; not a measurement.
{"formula": "Sc4MgAl3", "space_group": "P4/mmm", "property": "electric field gradients and quadrupole couplings", "method": {"name": "r²SCAN", "program": "dft", "known_error": "In our tests on 74 crystals, 83 quadrupole couplings of various elements lay typically 10% from the measured ones, and within 25% four times in five, though small ones can be far off."}, "notes": ["The gradients are for atoms at rest. Vzz is the tensor's principal value of largest size. A coupling is the size of eQVzz/h, for the isotope's tabulated quadrupole moment Q (Stone, IAEA, INDC(NDS)-0833, 2021). A site's number counts its element's sites in the structure's order."], "caution": "Some of these results are doubtful; see the notes after them.", "structure": {"cell": {"a": 4.82, "c": 6.873}, "sites": [["Sc", "4i", 0, 0.5, 0.2548], ["Mg", "1a", 0, 0, 0], ["Al", "1b", 0, 0, 0.5], ["Al", "1c", 0.5, 0.5, 0], ["Al", "1d", 0.5, 0.5, 0.5]], "relaxed_in": "r²SCAN", "starting_structure": "a calculated one from the Alexandria database"}, "values": {"sites": {"Sc": {"Vzz_1e21_V_per_m2": -0.22, "asymmetry": 0.44, "isotope": "45Sc", "quadrupole_coupling_size_MHz": 1.17, "highest_NQR_line_MHz": 0.245}, "Mg": {"Vzz_1e21_V_per_m2": 0.24, "asymmetry": 0.0, "isotope": "25Mg", "quadrupole_coupling_size_MHz": 1.14, "highest_NQR_line_MHz": 0.343}, "Al1": {"Vzz_1e21_V_per_m2": -1.1, "asymmetry": 0.0, "Vzz_axis": "along c", "isotope": "27Al", "quadrupole_coupling_size_MHz": 3.91, "highest_NQR_line_MHz": 1.17}, "Al2": {"Vzz_1e21_V_per_m2": 1.13, "asymmetry": 0.0, "Vzz_axis": "along c", "isotope": "27Al", "quadrupole_coupling_size_MHz": 4.01, "highest_NQR_line_MHz": 1.2}, "Al3": {"Vzz_1e21_V_per_m2": -0.33, "asymmetry": 0.0, "Vzz_axis": "along c", "isotope": "27Al", "quadrupole_coupling_size_MHz": 1.16, "highest_NQR_line_MHz": 0.348}}}, "ground_state": {"method": "r²SCAN", "program": "dft", "energy_above_hull_meV_per_atom": 6, "magnetic_order": "none"}, "notes_on_the_results": {"notes": ["By Löwdin's projections, Al1's p orbital along the axis of Vzz holds 1.05 electrons, and the two across it 0.84 each on average; Al2's p orbital along the axis of Vzz holds 0.82 electrons, and the two across it 1.04 each on average; Al3's p orbital along the axis of Vzz holds 0.86 electrons, and the two across it 0.84 each on average. These counts move charge from anions to cations, so they compare only between sites with like neighbours, and to about 0.03 electron. In our tests such counts followed large changes of a gradient, but not always those of about 10%.", "At Sc and Mg, a coarser mesh of k-points may change the gradient by up to a quarter, or by 0.04 × 10²¹ V/m² where it is small."]}, "run_times": {"this_property": ["r²SCAN single point with electric field gradients (8 atoms, 2,592 k-points): 8 s on 16 vCPUs (AMD EPYC).", "r²SCAN single point with electric field gradients (8 atoms, 1,210 k-points): 12 s on 4 vCPUs (AMD EPYC).", "r²SCAN single point (8 atoms, 500 k-points): 11 s on 4 vCPUs (AMD EPYC).", "Together these used 3.7 vCPU-minutes."]}}